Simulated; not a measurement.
{"series": "Core levels after adsorption of water and the alcohols, ROH, on hydroxylated anatase TiO₂(001), with 4.7 terminal OH per nm²", "what_changes": "the group R", "about": "These values are gathered from the members' own records, and the series may have further members that aren't given here. A pair of members is compared in the methods that have both. The methods disagree on it if two put it in opposite orders, each by more than any stated margin, and it's otherwise too close to tell if one is within that margin. Signs are counted likewise. A percentage is null where the mean size is within the margin. Agreement between methods doesn't show that they're right.", "quantities": [{"quantity": "O 1s binding energy from the clean face's vacuum level, in eV", "methods_and_checks": ["Plane-wave PAW DFT in VASP 6.6.1, as the difference of total energies with and without a core hole, corrected on a surface for the hole's periodic images. Each functional takes the same structure, which r²SCAN+rVV10 in our DFT code relaxed, mostly from a learned potential's proposal. Each element's binding energies are tied to one measured line, so the functionals' agreement on their size shows little, and it's their changes between members that test them. The runs have a frozen core, and on our test molecules r²SCAN's 2p shifts of Al, Si, P and S were on average 6 to 7% larger than all-electron PySCF's, by up to 0.6 eV, and some metals' were off by as large a share or more. A small shift whose initial- and final-state parts nearly cancel can be off by a larger one. A member with unlike atoms of an element gives the sort that its note names. Unless the quantity names an element, that atom can be of another element from one member to the next, as the one that binds comes first. Outside metals each face has its own zero, its vacuum level, so a change of binding energy between faces includes that of their potentials, and spectra wouldn't show it as it stands. Members can differ in their site and coverage, and their own records have the known errors."], "members": [{"member": "EtOH", "note": "1s of O in EtOH, bonded to H and C, and to Ti of the surface", "r²SCAN": 539.21, "HSE06": 539.27, "PBEsol": 539.17}, {"member": "iPrOH", "note": "1s of O in iPrOH, bonded to H and C, and to Ti of the surface", "r²SCAN": 538.81, "HSE06": 538.88, "PBEsol": 538.79}, {"member": "BuOH", "note": "1s of O in BuOH, bonded to H and C, and to Ti of the surface", "r²SCAN": 539.08, "HSE06": 539.14, "PBEsol": 539.04}], "agreement": {"margin": 0.1, "all methods": {"on_each_member's_sign": {"agree": 3, "disagree": 0}, "on_each_pair's_order": {"agree": 3, "disagree": 0}}, "HSE06 against r²SCAN": {"on_each_member's_sign": {"agree": 3, "disagree": 0}, "on_each_pair's_order": {"agree": 3, "disagree": 0}, "mean_difference": 0.0633, "mean_absolute_difference_as_percent_of_the_mean_size": 0.0, "mean_absolute_difference_in_changes_between_members_as_percent_of_their_mean_size": 2.5}, "PBEsol against r²SCAN": {"on_each_member's_sign": {"agree": 3, "disagree": 0}, "on_each_pair's_order": {"agree": 3, "disagree": 0}, "mean_difference": -0.0333, "mean_absolute_difference_as_percent_of_the_mean_size": 0.0, "mean_absolute_difference_in_changes_between_members_as_percent_of_their_mean_size": 5.0}}}, {"quantity": "shift of the named atom's line from the free molecule's, in eV", "methods_and_checks": ["Plane-wave PAW DFT in VASP 6.6.1, as the difference of total energies with and without a core hole, corrected on a surface for the hole's periodic images. Each functional takes the same structure, which r²SCAN+rVV10 in our DFT code relaxed, mostly from a learned potential's proposal. Each element's binding energies are tied to one measured line, so the functionals' agreement on their size shows little, and it's their changes between members that test them. The runs have a frozen core, and on our test molecules r²SCAN's 2p shifts of Al, Si, P and S were on average 6 to 7% larger than all-electron PySCF's, by up to 0.6 eV, and some metals' were off by as large a share or more. A small shift whose initial- and final-state parts nearly cancel can be off by a larger one. A member with unlike atoms of an element gives the sort that its note names. Unless the quantity names an element, that atom can be of another element from one member to the next, as the one that binds comes first. Outside metals each face has its own zero, its vacuum level, so a change of binding energy between faces includes that of their potentials, and spectra wouldn't show it as it stands. Members can differ in their site and coverage, and their own records have the known errors."], "members": [{"member": "EtOH", "note": "1s of O in EtOH, bonded to H and C, and to Ti of the surface; counted from free EtOH's O bonded to H and C", "r²SCAN": 0.44, "HSE06": 0.51, "PBEsol": 0.34}, {"member": "iPrOH", "note": "1s of O in iPrOH, bonded to H and C, and to Ti of the surface; counted from free iPrOH's O bonded to H and C", "r²SCAN": 0.32, "HSE06": 0.38, "PBEsol": 0.23}, {"member": "BuOH", "note": "1s of O in BuOH, bonded to H and C, and to Ti of the surface; counted from free BuOH's O bonded to H and C", "r²SCAN": 0.44, "HSE06": 0.5, "PBEsol": 0.33}], "agreement": {"margin": 0.1, "all methods": {"on_each_member's_sign": {"agree": 3, "disagree": 0}, "on_each_pair's_order": {"agree": 1, "disagree": 0, "too_close_to_tell": 2}}, "HSE06 against r²SCAN": {"on_each_member's_sign": {"agree": 3, "disagree": 0}, "on_each_pair's_order": {"agree": 2, "disagree": 0, "too_close_to_tell": 1}, "mean_difference": 0.0633, "mean_absolute_difference_as_percent_of_the_mean_size": 15.8, "mean_absolute_difference_in_changes_between_members_as_percent_of_their_mean_size": null}, "PBEsol against r²SCAN": {"on_each_member's_sign": {"agree": 3, "disagree": 0}, "on_each_pair's_order": {"agree": 1, "disagree": 0, "too_close_to_tell": 2}, "mean_difference": -0.1, "mean_absolute_difference_as_percent_of_the_mean_size": 25.0, "mean_absolute_difference_in_changes_between_members_as_percent_of_their_mean_size": null}}}, {"quantity": "C 1s binding energy from the clean face's vacuum level, in eV", "methods_and_checks": ["Plane-wave PAW DFT in VASP 6.6.1, as the difference of total energies with and without a core hole, corrected on a surface for the hole's periodic images. Each functional takes the same structure, which r²SCAN+rVV10 in our DFT code relaxed, mostly from a learned potential's proposal. Each element's binding energies are tied to one measured line, so the functionals' agreement on their size shows little, and it's their changes between members that test them. The runs have a frozen core, and on our test molecules r²SCAN's 2p shifts of Al, Si, P and S were on average 6 to 7% larger than all-electron PySCF's, by up to 0.6 eV, and some metals' were off by as large a share or more. A small shift whose initial- and final-state parts nearly cancel can be off by a larger one. A member with unlike atoms of an element gives the sort that its note names. Unless the quantity names an element, that atom can be of another element from one member to the next, as the one that binds comes first. Outside metals each face has its own zero, its vacuum level, so a change of binding energy between faces includes that of their potentials, and spectra wouldn't show it as it stands. Members can differ in their site and coverage, and their own records have the known errors."], "members": [{"member": "EtOH", "note": "1s of C in EtOH, bonded to 2 H, O and C", "r²SCAN": 292.3, "HSE06": 292.41, "PBEsol": 292.22}, {"member": "iPrOH", "note": "1s of C in iPrOH, bonded to H, O and 2 C", "r²SCAN": 292.11, "HSE06": 292.23, "PBEsol": 292.07}, {"member": "BuOH", "note": "1s of C in BuOH, bonded to 2 H, O and C", "r²SCAN": 292.09, "HSE06": 292.19, "PBEsol": 292.01}], "agreement": {"margin": 0.1, "all methods": {"on_each_member's_sign": {"agree": 3, "disagree": 0}, "on_each_pair's_order": {"agree": 2, "disagree": 0, "too_close_to_tell": 1}}, "HSE06 against r²SCAN": {"on_each_member's_sign": {"agree": 3, "disagree": 0}, "on_each_pair's_order": {"agree": 2, "disagree": 0, "too_close_to_tell": 1}, "mean_difference": 0.11, "mean_absolute_difference_as_percent_of_the_mean_size": 0.0, "mean_absolute_difference_in_changes_between_members_as_percent_of_their_mean_size": 9.5}, "PBEsol against r²SCAN": {"on_each_member's_sign": {"agree": 3, "disagree": 0}, "on_each_pair's_order": {"agree": 2, "disagree": 0, "too_close_to_tell": 1}, "mean_difference": -0.0667, "mean_absolute_difference_as_percent_of_the_mean_size": 0.0, "mean_absolute_difference_in_changes_between_members_as_percent_of_their_mean_size": 19.0}}}, {"quantity": "shift from the substrate's own line, of a surface atom that the species has changed, in eV", "methods_and_checks": ["Plane-wave PAW DFT in VASP 6.6.1, as the difference of total energies with and without a core hole, corrected on a surface for the hole's periodic images. Each functional takes the same structure, which r²SCAN+rVV10 in our DFT code relaxed, mostly from a learned potential's proposal. Each element's binding energies are tied to one measured line, so the functionals' agreement on their size shows little, and it's their changes between members that test them. The runs have a frozen core, and on our test molecules r²SCAN's 2p shifts of Al, Si, P and S were on average 6 to 7% larger than all-electron PySCF's, by up to 0.6 eV, and some metals' were off by as large a share or more. A small shift whose initial- and final-state parts nearly cancel can be off by a larger one. A member with unlike atoms of an element gives the sort that its note names. Unless the quantity names an element, that atom can be of another element from one member to the next, as the one that binds comes first. Outside metals each face has its own zero, its vacuum level, so a change of binding energy between faces includes that of their potentials, and spectra wouldn't show it as it stands. Members can differ in their site and coverage, and their own records have the known errors."], "members": [{"member": "EtOH", "note": "2p3/2 of surface Ti bonded to 5 O, and to O of the species", "r²SCAN": 0.05, "HSE06": 0.02, "PBEsol": 0.06}, {"member": "iPrOH", "note": "2p3/2 of surface Ti bonded to 5 O, and to O of the species", "r²SCAN": 0.01, "HSE06": -0.03, "PBEsol": 0.02}, {"member": "BuOH", "note": "2p3/2 of surface Ti bonded to 5 O, and to O of the species", "r²SCAN": 0.03, "HSE06": 0.01, "PBEsol": 0.05}], "agreement": {"margin": 0.1, "all methods": {"on_each_member's_sign": {"agree": 0, "disagree": 0, "too_close_to_tell": 3}, "on_each_pair's_order": {"agree": 0, "disagree": 0, "too_close_to_tell": 3}}, "HSE06 against r²SCAN": {"on_each_member's_sign": {"agree": 0, "disagree": 0, "too_close_to_tell": 3}, "on_each_pair's_order": {"agree": 0, "disagree": 0, "too_close_to_tell": 3}, "mean_difference": -0.03, "mean_absolute_difference_as_percent_of_the_mean_size": null, "mean_absolute_difference_in_changes_between_members_as_percent_of_their_mean_size": null}, "PBEsol against r²SCAN": {"on_each_member's_sign": {"agree": 0, "disagree": 0, "too_close_to_tell": 3}, "on_each_pair's_order": {"agree": 0, "disagree": 0, "too_close_to_tell": 3}, "mean_difference": 0.0133, "mean_absolute_difference_as_percent_of_the_mean_size": null, "mean_absolute_difference_in_changes_between_members_as_percent_of_their_mean_size": null}}}]}